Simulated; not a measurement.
{"formula": "CaLa5S6", "space_group": "C2/m", "property": "orbital make-up of the electronic states", "method": {"name": "r²SCAN+rVV10, with Löwdin's projections of the states", "program": "our DFT code", "known_error": "In our tests on 61 crystals, our DFT code and VASP agreed within 0.05 eV on a centre and 1 point on a share nine times in ten, but another choice of orbitals often changes a share by 10 to 60% of itself, and typically moves a centre by 0.1 eV, or by 0.3 for an early metal's d and 0.7 for a metal's p."}, "notes": ["Our DFT code projects the states on free atoms' orbitals, made orthogonal by Löwdin's method, and our own script averages over energy, so counts and shares are approximate.", "A shell's centre is the mean energy of the middle 80% of its filled states, over all its element's atoms, and its marks are the means around their 10% and 90% points. Its count includes its share of the bonds, so a formally empty shell has one too.", "Energies are from the Fermi level, and states are counted down to −12 eV, or −17 for La 5d and S 3p. A shell may have gaps between its marks, so its centre is a mean and needn't be a level. Weight in a distant band can pull a mark far out, and the centre too.", "Densities of states are of both spins, and are converged to about 5%, except beside narrow peaks and in dips. Those at the Fermi level are averaged over about 0.1 eV, so beside a steep edge they take in its tail.", "The rest of the states lies in shells that aren't named, such as most elements' outer s, or in no orbital, as between the atoms. Most metals' empty p shells aren't projected on, so their neighbours' counts and shares take in part of that weight.", "The empty d shell of Ca is projected on for the shares, and not for the counts.", "The d shells of Ca and La are wide enough to take in part of the neighbours' states, so their weight in the filled states and at the Fermi level can be too high.", "The f shell of La is empty in the free atom, so its count is mixed in from other states, and its weight in the filled states and at the Fermi level depends much on the projection."], "structure": {"cell": {"a": 7.136, "b": 12.398, "c": 7.151, "beta": 109.54}, "sites": [["Ca", "2a", 0, 0, 0], ["La", "2d", 0, 0.5, 0.5], ["La", "4g", 0, 0.3333, 0], ["La", "4h", 0, 0.1684, 0.5], ["S", "4i", 0.243, 0, 0.7549], ["S", "8j", 0.2438, 0.1624, 0.2443]], "relaxed_in": "r²SCAN+rVV10", "starting_structure": "a calculated one from the Alexandria database"}, "values": {"filled_shells": {"La 5d": {"electrons_per_atom": 2.1, "centre_eV": null, "lower_mark_eV": null, "upper_mark_eV": -0.3}, "La 4f": {"electrons_per_atom": 0.2, "centre_eV": -2.69, "lower_mark_eV": -4.9, "upper_mark_eV": -0.1}, "S 3p": {"electrons_per_atom": 4.6, "centre_eV": -4.61, "lower_mark_eV": -5.5, "upper_mark_eV": -3.9}}, "states_at_the_fermi_level_per_eV_per_atom": 0.44, "mean_states_per_eV_per_atom_in_ranges_from_the_fermi_level": {"−1.5 to 0 eV": 0.27, "−0.3 to 0 eV": 0.39, "0 to 0.3 eV": 0.53, "0 to 1.5 eV": 0.8}, "shares_at_the_fermi_level_percent": {"La 5d": 70, "La 4f": 15, "S 3p": 6, "Ca 3d": 4, "the rest": 6}, "states_at_the_fermi_level_per_eV_per_atom_of_its_element": {"Ca 3d": 0.2, "La 5d": 0.73, "La 4f": 0.16, "S 3p": 0.052}}, "ground_state": {"method": "r²SCAN+rVV10", "program": "our DFT code", "energy_above_hull_meV_per_atom": 26, "magnetic_order": "none"}, "notes_on_the_results": {"notes": ["Part of La 5d lies far down, among the s bands, which pull its lower mark down to −10.0 eV, and can pull its centre too, which comes out at −3.50 eV, so neither is given as a value.", "Within 1.5 eV of the Fermi level the density of states, per eV and atom and averaged over about 0.1 eV, is highest (2.46) at the upper end of that range. Within 1.5 eV of the Fermi level it is lowest (0.093) at the lower end of that range."]}, "run_times": {"this_property": ["Our DFT code, r²SCAN+rVV10 single point with density of states, 2 runs (12 atoms, 6×6×6 k-mesh, 1,210-point k-mesh for the density of states): 56 to 62 s each on 16 vCPUs (AMD EPYC).", "Of these, the runs added for the analysis of the shells (methods run: r²SCAN+rVV10) used 15 vCPU-minutes.", "Of these, the runs added for the analysis of the Fermi level (methods run: r²SCAN+rVV10) used 17 vCPU-minutes.", "A calculation may also rest on runs that weren't added for it."]}}